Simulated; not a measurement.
{"formula": "Sb2PoSe2", "space_group": "R3m", "property": "relaxed structure and formation energy", "method": {"name": "r²SCAN+rVV10", "program": "our DFT code", "known_error": "On layered crystals in our tests, it missed measured formation enthalpies by 0.08 eV per atom and volumes by 1.9% on average."}, "notes": ["A learned potential took the relaxation's first steps, and DFT finished it. No distortion of lower symmetry was looked for, except any that an order of spins or orbitals brings, so the crystal may be unstable against one.", "The hull is built from a list of measured and predicted phases of these elements, in the same method. Most of those were relaxed by a learned potential and then loosely by DFT, which in a few left the potential's cell as it was.", "Without spin–orbit coupling, which lowers free atoms of Tl, Pb, Bi and Po, the cohesive energy is too high.", "The density takes Po's mass number as 209.", "A label such as Sb1 counts that element's sites, in the structure's order.", "Rough estimates, from structures that learned potentials relaxed, put some other structures of this formula higher, and DFT didn't calculate them.", "Nearly all the compounds of Po from which the hull is built are copies of like elements' compounds, so a missing competing phase is likelier than usual.", "Polonium has no stable isotope, so this crystal is radioactive.", "Without spin–orbit coupling, the gap in r²SCAN+rVV10 of a compound of Pb, Bi or Po can be far wider than the real one, as it is in PbTe and Bi₂Te₃.", "With spin–orbit coupling a gap in r²SCAN+rVV10 is usually too narrow, so it needn't be nearer the real one than the gap without."], "caution": "Some of these results are doubtful; see the notes after them.", "structure": {"cell": {"a": 4.158, "c": 29.439}, "sites": [["Sb", "3a", 0, 0, 0], ["Sb", "3a", 0, 0, 0.2099], ["Po", "3a", 0, 0, 0.396], ["Se", "3a", 0, 0, 0.6028], ["Se", "3a", 0, 0, 0.8256]], "relaxed_in": "r²SCAN+rVV10", "before_relaxation": {"source": "a guess, made by putting other elements into another crystal's structure, with its cell estimated from like compounds, by learned potentials and a fit to DFT's volumes", "space_group": "R3m", "cell": {"a": 4.184, "c": 30.604}, "sites": [["Sb", "3a", 0, 0, 0], ["Sb", "3a", 0, 0, 0.2133], ["Po", "3a", 0, 0, 0.3929], ["Se", "3a", 0, 0, 0.6046], ["Se", "3a", 0, 0, 0.8309]]}}, "values": {"formation_energy_eV_per_atom": -0.206, "energy_above_hull_meV_per_atom": 6, "cohesive_energy_eV_per_atom": 2.89, "band_gap_eV": 0.52, "gap_is_direct": false, "least_direct_gap_eV": 0.55, "density_g_per_cm3": 6.9, "volume_Å3_per_atom": 29.38, "magnetic_order": "none", "formation_energy_with_spin_orbit_eV_per_atom": -0.182, "band_gap_with_spin_orbit_eV": 0.0, "states_at_fermi_level_with_spin_orbit_per_eV_per_atom": 0.004, "dimensions_of_bonding": 2, "is_polar": true, "nearest_neighbours_Å": {"Sb–Se": 2.83, "Sb–Po": 3.03}, "neighbours": {"Sb1": "3 Po at 3.03 Å and 3 Se at 3.05 Å", "Sb2": "6 Se (3 at 2.83 and 3 at 2.97 Å) [SbSe₆ octahedron, angles 88 to 94°]", "Po": "3 Sb at 3.03 Å", "Se1": "6 Sb (3 at 2.97 and 3 at 3.05 Å)", "Se2": "3 Sb at 2.83 Å"}, "lowest_mixture_of_other_formulas": [{"formula": "Sb2Se3", "space_group": "Pnma", "share_of_atoms": 0.5, "formation_energy_eV_per_atom": -0.289, "structure_is_from": "the Materials Project"}, {"formula": "Sb2Po2Se", "space_group": "R-3m", "share_of_atoms": 0.5, "formation_energy_eV_per_atom": -0.135, "structure_is_by_analogy": true}], "energy_above_that_mixture_meV_per_atom": 6}, "notes_on_the_results": {"notes": ["The values with spin–orbit coupling rest on a further run, with no atom moved. All the others leave it out. In our tests on six compounds, our DFT code and VASP differed by 0.01 eV per atom on average in the coupling's effect on the formation energy. The states at the Fermi level that it has with the coupling are averaged over about 0.1 eV, and the mesh of k-points doesn't resolve so few.", "With a gap as narrow as this crystal's, r²SCAN+rVV10 can put the wrong valley lowest, as it does in Ge.", "Through its 3 Se, Sb1 shares edges with 3 Sb, and corners with 9 Sb (Sb–Se–Sb 86 to 178°). Through its 6 Se, Sb2 shares edges with 9 Sb, and corners with 3 Sb (Sb–Se–Sb 178°). That count leaves out Po.", "The strongest bonds, judged by their lengths, form layers, and the shortest contact between those is Po–Se at 3.71 Å.", "The formation energy is relative to rhombohedral Sb, simple cubic Po and trigonal Se.", "The relaxed crystal is itself among the listed phases, one built by analogy with a form of Sb₂TeSe₂.", "No moments survive from a start with parallel spins.", "The band gap is indirect, from a point near k = (0.26, 0.01, 1.02) to a point near k = (0.01, 0.04, 0.13). The least direct gap lies at a point near k = (0.01, 0.04, 0.13). Here k is in the reciprocal axes of the conventional cell.", "With spin–orbit coupling any gap is at most 0.02 eV."]}, "run_times": {"relaxation_and_ground_state": ["The learned potential PET-MAD, first guess at the structure, which DFT may not use (5 atoms): 10 s on 4 vCPUs (Intel Xeon).", "Our DFT code, r²SCAN+rVV10 single point, 2 runs (5 atoms, 100 k-points): 22 s and 54 s (spin-polarised) on 4 vCPUs (Intel Xeon).", "Our DFT code, r²SCAN+rVV10 relaxation (5 atoms, 121 k-points, 15 steps): 4.8 min on 4 vCPUs (Intel Xeon).", "Our DFT code, r²SCAN+rVV10 relaxation (5 atoms, 338 k-points, 10 steps): 93 s on 16 vCPUs (Intel Xeon).", "Our DFT code, r²SCAN+rVV10 single point with band energies, 6 runs (5 atoms, 200 k-points): from 35 s (bands at 40 k-points) to 48 s (bands at 105 k-points) on 4 vCPUs (Intel Xeon), summing to 4.1 min.", "Our DFT code, r²SCAN+rVV10+SOC single point with band energies (5 atoms, 100 k-points, bands at 10 k-points): 79 s on 4 vCPUs (Intel Xeon).", "Our DFT code, r²SCAN+rVV10+SOC single point with density of states (5 atoms, 121 k-points, 968-point k-mesh for the density of states): 63 s on 16 vCPUs (Intel Xeon).", "Together these used 88 vCPU-minutes."]}}